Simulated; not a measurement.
{"title": "Diffusion of Nb through Ni₂Si, by Ni vacancies", "series": ["Guests in Ni₂Si, on the Ni site", "Nb in silicides, on a metal's site"], "method": "Plane-wave PAW DFT in our DFT code, in a neutral periodic cell of the ideal crystal, of fixed size, at 0 K, with no zero-point energy or spin–orbit coupling. The learned potential PET-OMat-S 1.0 proposed starting structures, and gives none of the values. r²SCAN relaxed them with quicker settings: a 2×2×2 k-mesh, a smearing of 0.2 eV, coarser grids, larger cores for a host's late metals, and plane waves that fade out around 390 eV. r²SCAN's energies are single points at those structures, on a 7×7×6 mesh (interpolated from a coarser one) with that cutoff at 510 eV and a search for lower electronic and magnetic states, and are extrapolated from a smearing of 0.1 eV to none. PBEsol, RPBE and optB86b-vdW gave single points on the coarse mesh, with spin only where r²SCAN has moments and with those structures stretched to each one's own lattice, and take r²SCAN's correction for the mesh.", "search": "The potential found 49 forms and tried 133 paths between them. r²SCAN then made 41 relaxations, screened the saddles that could matter by single points, and made 19 climbing-image elastic bands, from bent starts. No saddle's vibrations were calculated. The search allows one vacancy, within 4.6 Å of the guest, and at most one host atom on a wrong site, so it leaves out clusters of vacancies. This is diffusion through the perfect lattice, while in a real film grain boundaries are often much faster.", "definitions": "The migration barrier is the highest saddle of the lowest path found on which the guest can travel without end, over the defect's lowest form. The pair has to travel as a whole, so the vacancy must also get round the guest, or leave it and come back. A binding energy is positive where the two attract. The activation energies are the highest saddle over the lone guest on its site, with and without the cost of making the vacancy, and hold at low temperature while few guests are paired. But where a vacancy costs less than the binding energy, most guests on these sites are paired in equilibrium, so the one with equilibrium vacancies counts from the pair, and equals the migration barrier. Clusters aren't allowed for. A guest that prefers another sort of site has to pay that difference too. A removed host atom goes to a reservoir at either of two limits. Each is where the host meets that pure element (face-centred cubic Ni; diamond-cubic Si) or, if that comes first, where the other element's vacancies cost nothing. Each method has its own limits, which are named as in r²SCAN. These are outer bounds, which ignore antisites, the host's other compounds and any that the guest would form. A relaxation volume is by how much the defect would swell the crystal at a fixed shape (which the bulk modulus also assumes), and directions are on the conventional cell's three axes.", "known_errors": "Against measurements, the main method's activation energies with equilibrium vacancies, taken at a pure element's chemical potential or midway between the two and not at these records' narrower limits, were 51% off on average (2.25 eV, and at worst 101% too high, for Mo in MoSi₂) for 10 cases in TiC, ZrC, NbC, NiAl, MoSi₂, TiSi₂, CoSi₂ and TiN, and 9 were too high. That misses our mark for the values. The other functionals erred alike. The cell's size and the search's limits explain a part. The rest, which wasn't tested, is probably that real samples are off stoichiometry, and diffuse by clusters of defects or along boundaries. So diffusion in a real film may be many decades faster. The barrier wasn't checked apart from the other terms. In tests, a final mesh 1.6 times as dense moved 9 barriers by 0.01 eV on average (0.4% of their size, and 0.03 eV at most), and 21 vacancies' formation energies by 0.03 eV on average (1.4% of their size, and 0.13 eV at most). Cells of twice the size moved 14 barriers by 0.09 eV on average (3.0% of their size, and 0.39 eV at most), and 12 vacancies' formation energies by 0.07 eV on average (2.3% of their size, and 0.29 eV at most). VASP in our DFT code's place moved 7 barriers by 0.01 eV on average (0.3% of their size, and 0.02 eV at most), and 4 vacancies' formation energies by 0.01 eV on average (0.3% of their size, and 0.02 eV at most). The search can miss a lower path or form. Of 53 routes that a test searched again, twice as hard and with other potentials, 4 ended with a saddle or a resting form over 0.1 eV lower, and 2 with one that much higher, by up to 23% of the barrier. Binding energies are less sure in proportion. The denser mesh moved 7 of them by 0.03 eV on average (9% of their size, and 0.06 eV at most), and the larger cells moved 10 by 0.04 eV (10%, and 0.14 eV at most).", "host": {"name": "Ni₂Si", "structure": "Co₂Si type", "space_group": "Pnma (62)", "r²SCAN lattice constants, Å": [4.93, 3.698, 7.01], "r²SCAN bulk modulus, GPa": 219, "supercell": "96 sites, at least 10.19 Å from their images", "formation energy, eV per atom": {"r²SCAN": -0.53, "PBEsol": -0.62, "RPBE": -0.51, "optB86b-vdW": -0.54}, "r²SCAN mean Bader charges, e": {"Ni": -0.28, "Si": 0.56}, "r²SCAN chemical potentials, in eV from the pure elements'": {"Ni-rich": {"Ni": 0.0, "Si": -1.58}, "Si-rich": {"Ni": -0.79, "Si": 0.0}}}, "values": {"migration barrier, eV": {"r²SCAN": 1.85, "PBEsol": 1.82, "RPBE": 1.63, "optB86b-vdW": 1.75}, "vacancy's formation energy, eV": {"against pure Ni": {"r²SCAN": 1.15, "PBEsol": 1.26, "RPBE": 1.13, "optB86b-vdW": 1.16}, "Ni-rich": {"r²SCAN": 1.15, "PBEsol": 1.26, "RPBE": 1.13, "optB86b-vdW": 1.16}, "Si-rich": {"r²SCAN": 0.36, "PBEsol": 0.32, "RPBE": 0.36, "optB86b-vdW": 0.36}}, "activation energy with equilibrium vacancies, eV": {"Ni-rich": {"r²SCAN": 2.72, "PBEsol": 2.8, "RPBE": 2.55, "optB86b-vdW": 2.68}, "Si-rich": {"r²SCAN": 1.93, "PBEsol": 1.86, "RPBE": 1.78, "optB86b-vdW": 1.87}}, "binding energy of the lowest pair, eV": {"r²SCAN": 0.28, "PBEsol": 0.29, "RPBE": 0.21, "optB86b-vdW": 0.23}, "activation energy at a fixed concentration of vacancies, eV": {"r²SCAN": 1.57, "PBEsol": 1.54, "RPBE": 1.42, "optB86b-vdW": 1.51}, "the path's highest hop that moves the guest": {"in which": "the guest moves 2.01 Å", "its top over the lowest pair, eV": {"r²SCAN": 1.28, "PBEsol": 1.25, "RPBE": 1.23, "optB86b-vdW": 1.29}}, "directions": "That barrier is for travel along [0 1 0] or any equivalent. A vacancy that goes further than 4.6 Å from the guest wasn't tried, and might open more directions at that barrier.", "migration barrier in all three dimensions (an upper bound), eV": {"r²SCAN": 2.13, "PBEsol": 2.01, "RPBE": 1.99, "optB86b-vdW": 2.06}, "agreement": "r²SCAN, PBEsol, RPBE and optB86b-vdW put the migration barrier from 1.63 to 1.85 eV, a spread of 12% of r²SCAN's value."}, "rates": {"about": "Each is log₁₀ of a rate in s⁻¹, as ν exp(−E/kT) with that functional's energy. ν is 3.6 THz, the frequency in a sine-shaped well of the limiting hop's r²SCAN height, length and mass. That leaves out the entropy and the number of equivalent hops, which can add two or more decades, and an error of 0.1 eV is 0.75 decades at 400 °C.", "one pair's passages over the highest saddle": {"100 °C": {"r²SCAN": -12.4, "PBEsol": -12.1, "RPBE": -9.5, "optB86b-vdW": -11.0}, "400 °C": {"r²SCAN": -1.3, "PBEsol": -1.1, "RPBE": 0.4, "optB86b-vdW": -0.5}, "800 °C": {"r²SCAN": 3.9, "PBEsol": 4.0, "RPBE": 4.9, "optB86b-vdW": 4.4}}}, "the lowest form, in r²SCAN": {"form": "The guest is on a site of Ni, 0.14 Å from its centre. Empty site: Ni (4.0 Å from the guest).", "guest's nearest atoms' distances, Å": {"Si": [2.53, 2.53, 2.6, 2.61, 2.69], "Ni": [2.62, 2.65, 2.66, 2.66, 2.67, 2.7, 2.71, 2.8, 3.13, 3.26]}, "guest's Bader charge, e": 1.14, "guest's Bader volume, Å³": 12.4, "guest's moment, μB": 0.0, "relaxation volume, Å³": 5.0, "atoms around the guest (x y z from it, Å)": "Si -1.47 1.98 -0.53; Si 1.07 0.06 -2.30; Si -1.76 -1.82 -0.59; Si 1.27 -1.82 1.38; Ni 1.65 -1.79 -0.96; Ni -2.55 0.07 0.73; Ni 1.59 1.92 -0.93; Ni 2.56 0.06 0.74; Ni 0.68 0.06 2.59; Si 1.27 1.93 1.38; Ni -2.04 0.12 -1.77; Ni -1.11 -1.78 1.72; Ni -1.06 1.91 1.75; Ni -0.42 -1.71 -2.59; Ni -0.40 1.86 -2.65; Si -1.60 0.06 2.97; Ni -0.02 -3.43 0.02"}, "the highest saddle, in r²SCAN": {"on a hop in which": "an atom of Ni moves 2.53 Å", "that atom's nearest atoms' distances, Å": {"Si": [2.19, 2.19, 2.23], "Ni": [2.52, 2.72, 2.74, 2.74]}, "guest's nearest atoms' distances, Å": {"Si": [2.48, 2.5, 2.53, 2.57, 2.68], "Ni": [2.54, 2.54, 2.67, 2.69, 2.69, 2.76, 2.83, 2.92]}, "guest's Bader charge, e": 0.99, "guest's Bader volume, Å³": 12.7, "guest's moment, μB": 0.0, "relaxation volume, Å³": 9.5, "atoms around the guest (x y z from it, Å)": "Si -0.09 0.02 2.47; Si 0.56 -1.91 -1.52; Si 0.31 2.01 -1.51; Ni 1.35 1.98 0.86; Ni 1.35 -1.93 0.95; Si -2.56 0.01 0.18; Ni -0.67 0.01 -2.59; Si 2.65 0.00 0.38; Ni -1.16 1.91 1.49; Ni -1.15 -1.91 1.51; Ni -1.78 -1.85 -1.00; Ni -1.88 1.88 -0.99; Ni 2.27 1.03 -1.52; Ni 2.24 0.04 2.52"}, "path": {"about": "Energies here are r²SCAN's with the quicker settings, over form A, which is the lowest with the final ones. These hops can be repeated without end, and each round advances the guest by 3.7 Å along [0 1 0] on average.", "forms": {"A": {"energy, eV": 0.0, "form": "The guest is on a site of Ni, 0.14 Å from its centre. Empty site: Ni (4.0 Å from the guest)."}, "B": {"energy, eV": 0.11, "form": "The guest is on a site of Ni, 0.12 Å from its centre. Empty site: Ni (3.5 Å from the guest)."}, "C": {"energy, eV": 0.22, "form": "The guest is on a site of Ni, 0.17 Å from its centre. Empty site: Ni (2.4 Å from the guest)."}, "D": {"energy, eV": 0.22, "form": "The guest is on a site of Ni, 0.12 Å from its centre. Empty site: Ni (4.6 Å from the guest)."}, "E": {"energy, eV": 0.31, "form": "The guest is on a site of Ni, 0.11 Å from its centre. Empty site: Ni (4.5 Å from the guest)."}, "F": {"energy, eV": 0.21, "form": "The guest is on a site of Ni, 0.21 Å from its centre. Empty site: Ni (2.3 Å from the guest)."}, "G": {"energy, eV": 0.8, "form": "The guest is on a site of Ni, 0.38 Å from its centre. Empty site: Ni (2.2 Å from the guest)."}, "H": {"energy, eV": 0.86, "form": "The guest is on a site of Ni, 0.2 Å from its centre. Empty site: Ni (3.8 Å from the guest)."}, "I": {"energy, eV": 1.22, "form": "The guest is on a site of Ni, 0.2 Å from its centre. Empty site: Ni (2.7 Å from the guest)."}}, "hops": [{"from": "B", "to": "C", "in which": "an atom of Ni moves 2.33 Å", "top, eV": 1.13}, {"from": "C", "to": "D", "in which": "an atom of Ni moves 2.45 Å", "top, eV": 1.02}, {"from": "D", "to": "E", "in which": "an atom of Ni moves 2.55 Å", "top, eV": 1.35}, {"from": "E", "to": "F", "in which": "an atom of Ni moves 2.67 Å", "top, eV": 1.52}, {"from": "F", "to": "G", "in which": "the guest moves 2.01 Å", "top, eV": 1.26}, {"from": "G", "to": "H", "in which": "an atom of Ni moves 2.69 Å", "top, eV": 1.76}, {"from": "H", "to": "I", "in which": "an atom of Ni moves 2.53 Å", "top, eV": 1.88}, {"from": "I", "to": "H", "in which": "an atom of Ni moves 2.53 Å", "top, eV": 1.88}, {"from": "H", "to": "G", "in which": "an atom of Ni moves 2.69 Å", "top, eV": 1.76}, {"from": "G", "to": "F", "in which": "the guest moves 2.01 Å", "top, eV": 1.26}, {"from": "F", "to": "E", "in which": "an atom of Ni moves 2.67 Å", "top, eV": 1.52}, {"from": "E", "to": "D", "in which": "an atom of Ni moves 2.55 Å", "top, eV": 1.35}, {"from": "D", "to": "C", "in which": "an atom of Ni moves 2.45 Å", "top, eV": 1.02}, {"from": "C", "to": "B", "in which": "an atom of Ni moves 2.33 Å", "top, eV": 1.13}]}, "run_times": ["r²SCAN relaxation of the perfect supercell, in our DFT code (96 atoms): 31 s on 16 vCPUs (AMD EPYC).", "r²SCAN single points at the full cutoff, on the fine mesh with a search for lower electronic states, and on the coarse mesh, in our DFT code, 14 runs (95 to 96 atoms): 29 to 49 s each on one H100.", "single points in PBEsol, RPBE, optB86b-vdW, in our DFT code, 4 runs (95 to 96 atoms): 11 to 66 s each on one H100.", "relaxations of a reference crystal or molecule in each functional, in our DFT code, 8 runs (1 to 12 atoms): 6 to 52 s each on 8 vCPUs (AMD EPYC).", "a search for forms and paths with the learned potential PET-OMat-S 1.0, which only proposes structures (95 atoms): 530 s on 8 vCPUs (Intel Xeon).", "a stretch of the search for the lowest path, which is many r²SCAN relaxations and elastic bands, in our DFT code (95 atoms): 293 s on one H100.", "a search for single sites' forms with the learned potential PET-OMat-S 1.0, which only proposes structures, 2 runs (95 to 96 atoms): 57 to 501 s each on 4 vCPUs (AMD EPYC).", "r²SCAN relaxations of one site, in our DFT code, 2 runs (95 to 96 atoms): 171 to 287 s each on 8 vCPUs (AMD EPYC, AMD EPYC 9755)."]}